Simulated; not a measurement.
{"material": "amorphous Si₄₀Te₆₀", "nominal_atomic_percent": {"Si": 40.0, "Te": 60.0}, "how_its_cells_were_made": "A learned potential (a NEP) cooled 6 melts of about 100 atoms (starting temperature 1200 K) at 0.7 K/ps, under 0.3 GPa, and another, PET-MAD, annealed them. VASP, in r²SCAN+rVV10 without spin, then relaxed each glass's atoms and volume at 0 K. The melts were cooled under a load, which was chosen to bring six trial glasses near their measured densities. So fast a quench leaves more disorder than a real glass has, and the composition may really crystallise or unmix.", "cell": "Number 1 of 6. One cell's values scatter about the glass's.", "atoms_in_the_cell": {"Si": 40, "Te": 60}, "structure": {"method": "A learned potential's quench, last relaxed in r²SCAN+rVV10 by our DFT code.", "cubic_cell_side_angstrom": 15.139, "positions_angstrom": {"Si": [[5.0, 11.92, 6.97], [14.25, 2.09, 5.72], [11.45, 12.26, 1.93], [10.26, 10.61, 8.47], [14.86, 4.68, 0.73], [2.8, 11.16, 7.01], [10.18, 12.54, 4.99], [6.93, 8.21, 0.95], [13.69, 4.33, 6.03], [6.0, 12.76, 5.03], [11.41, 5.01, 1.59], [10.18, 1.49, 11.13], [10.96, 13.27, 14.92], [14.11, 9.1, 11.12], [4.35, 8.02, 6.95], [0.61, 0.98, 8.86], [11.9, 5.63, 8.51], [14.29, 6.91, 0.79], [0.45, 3.81, 2.87], [6.34, 6.4, 14.73], [2.31, 10.15, 9.12], [2.64, 6.5, 14.96], [1.04, 13.79, 8.79], [9.82, 6.3, 0.52], [5.85, 11.69, 1.37], [5.89, 14.04, 1.61], [13.26, 7.8, 13.98], [9.26, 12.88, 11.42], [9.0, 14.51, 14.54], [12.13, 7.96, 8.27], [4.43, 4.41, 2.87], [5.8, 4.46, 6.56], [15.11, 10.15, 9.26], [13.58, 1.87, 8.97], [14.64, 13.47, 0.63], [6.11, 4.21, 9.76], [3.14, 13.53, 9.9], [5.46, 6.7, 12.59], [4.54, 5.91, 1.06], [2.7, 13.55, 0.3]], "Te": [[10.5, 5.4, 10.6], [8.57, 7.15, 2.52], [8.26, 4.87, 14.28], [7.34, 13.46, 12.98], [6.26, 9.78, 7.33], [3.24, 11.34, 11.15], [4.97, 2.65, 8.19], [11.37, 12.16, 12.65], [10.78, 8.23, 14.24], [1.3, 8.03, 1.37], [14.35, 10.06, 13.4], [3.24, 7.88, 12.94], [13.93, 6.66, 11.73], [10.05, 10.67, 3.29], [4.69, 14.51, 3.79], [2.62, 9.28, 5.4], [7.77, 3.77, 5.18], [1.47, 1.97, 6.69], [11.62, 12.23, 7.08], [13.74, 11.26, 1.56], [4.56, 0.08, 14.99], [8.93, 3.3, 9.72], [12.72, 1.63, 11.3], [11.58, 14.16, 3.62], [12.45, 0.84, 6.99], [8.21, 11.18, 9.84], [1.26, 14.2, 2.29], [12.72, 3.85, 14.86], [9.59, 1.66, 13.59], [6.57, 3.11, 2.75], [3.67, 0.37, 11.41], [11.2, 4.93, 6.12], [5.23, 13.87, 8.54], [2.66, 2.62, 2.65], [14.28, 12.5, 9.88], [3.56, 11.19, 0.43], [14.25, 4.47, 8.57], [3.03, 7.78, 9.17], [14.26, 8.85, 7.23], [10.51, 3.42, 3.16], [0.91, 13.48, 13.67], [6.3, 10.7, 3.67], [6.55, 6.23, 8.34], [0.4, 5.5, 4.81], [1.42, 1.91, 11.03], [8.16, 13.85, 5.84], [7.49, 10.44, 15.0], [4.33, 5.85, 5.05], [1.27, 13.08, 6.39], [9.93, 8.51, 7.09], [9.47, 14.73, 9.7], [8.22, 14.97, 1.76], [1.42, 4.46, 14.06], [7.08, 7.76, 11.16], [4.97, 4.23, 11.95], [12.64, 6.98, 2.65], [14.07, 1.81, 3.26], [11.56, 9.29, 10.38], [12.72, 15.06, 0.11], [4.72, 8.19, 2.18]]}}, "density": {"method": "The volume that VASP's r²SCAN+rVV10 gave after the learned potential's quench.", "known_error": "It was about 4% under the measured density in 32 chalcogenide glasses and films.", "g_per_cm3": 4.2}, "thermal_conductivity": {"method": "Calculated by the harmonic theory of Allen and Feldman, in r²SCAN+rVV10 without spin, by our plane-wave PAW DFT code. That relaxed the cell's atoms again at its volume, to 0.003 eV/Å, and found its force constants by perturbation theory, at 300 eV and Γ. They were interpolated to 4×4×4 wavevectors, with the long-ranged forces of the Born charges. A mode's diffusivity sums its couplings to the others by the heat flux, and we gave that sum's delta function a Gaussian's standard deviation of 0.37 meV, which is four spacings of the lower half of the modes. The modes have Bose–Einstein statistics, and the structure is frozen at every temperature. Anharmonicity, the long free paths of sound waves, any electrons' heat and a film's interfaces are left out.", "known_error": "It usually reads low, and it failed its check on changes. For about 35 chalcogenide glasses and films at room temperature, it gave a median of about 0.75 of the measured value, and 0.6 to 1.15 for eight in ten. Most bulk selenides read about 0.7, as did Ge₂Sb₂Te₅, the best-measured film, while one laboratory's films and two Te-rich glasses mostly read high. It followed the changes among bulk Ge–Ga–Se glasses, but among like tellurides it did worse than assuming none. Other temperatures are unchecked, and many such glasses soften or crystallise below 600 K.", "at_300_k_w_per_m_k": 0.128, "along_x_y_and_z_at_300_k_w_per_m_k": [0.152, 0.103, 0.13], "by_temperature_w_per_m_k": {"100 K": 0.114, "150 K": 0.121, "200 K": 0.125, "250 K": 0.127, "300 K": 0.128, "400 K": 0.13, "500 K": 0.131, "600 K": 0.131}}, "dielectric_response": {"method": "Perturbation theory in r²SCAN+rVV10 by our DFT code, on one shifted k-point, with the ions' part from the harmonic modes at Γ. One soft mode can dominate that part in a cell.", "known_error": "These weren't checked against measurements, and defect levels in a quenched cell's gap can inflate them. In 99 chalcogenide cells the electronic constant was a median 6% above that of a method in VASP, and the static one 9%. In this cell, the program warned that the k-points may be too few for this response.", "electronic_dielectric_constant": 9.56, "static_dielectric_constant": 12.6, "mean_born_charges_e": {"Si": 1.46, "Te": -0.97}}, "run_times": ["r²SCAN+rVV10 relaxation, perturbation theory with a field and Allen–Feldman sums in our DFT code (100 atoms): 1,017 s on 16 vCPUs (Intel Xeon)."]}